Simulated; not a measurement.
{"formula": "Ga3Al2P3S3", "space_group": "Pmm2", "property": "point defect", "of": {"defect": "Ga on Al's site"}, "method": {"name": "DD-RSH-CAM supercell at one k-point, with the atoms held where r²SCAN left them after a search in PBEsol, and corrected for its size", "program": "VASP 6.6.1, with our DFT code for the band gap and the permittivities, and pydefect 0.10.1 for the correction"}, "notes": ["Charges from +2 to −2 were calculated, in a supercell of 66 atoms whose images lie 10.8 Å apart. There, at one mean-value k-point, away from Γ, VASP relaxed 19 defect structures with PBEsol, and then, with r²SCAN, the best at each charge that the defect held. A relaxation stops, often at its first step in the second functional, once it is predicted to gain under 4 meV more in the first or 8 meV in the second, and that gain is counted. One that runs out of steps may have up to 50 meV left. The size correction (after Kumagai and Oba) uses a static permittivity of 8.6 to 10.1 by axis.", "An electron that might trap itself beside it wasn't sought. Only the nearest neighbours are listed, so longer bonds may be left out.", "The remaining notes are on the crystal's structure and ground state.", "The gap in r²SCAN is typically 20 to 30% too narrow, by our tests."], "structure": {"cell": {"a": 3.784, "b": 11.364, "c": 5.423}, "sites": [["Ga", "1a", 0, 0, 0], ["Ga", "2h", 0.5, 0.1678, 0.492], ["Al", "2g", 0, 0.344, 0.9824], ["P", "1c", 0.5, 0, 0.7445], ["P", "2g", 0, 0.1737, 0.2393], ["S", "1b", 0, 0.5, 0.2175], ["S", "2h", 0.5, 0.3362, 0.7348]], "relaxed_in": "r²SCAN", "starting_structure": "a calculated one, made by putting other elements into a structure from the Materials Project or the Crystallography Open Database and relaxing it with the learned potential PET-OMat"}, "values": {"host_band_gap_eV": 2.96, "stable_charges": [1, 0], "transition_levels": [{"charges": "+1/0", "above_valence_band_eV": 0.15, "below_conduction_band_eV": 2.81}]}, "ground_state": {"method": "r²SCAN", "program": "our DFT code", "energy_above_hull_meV_per_atom": 37, "magnetic_order": "none"}, "notes_on_the_results": {"notes": ["VASP then ran DD-RSH-CAM on three of the defect's structures and on the perfect cell, with the atoms held. Those are the states that were stable in r²SCAN or might become so, and the hybrid hasn't tested any other charge. The valence-band top is the perfect cell's highest level, moved by r²SCAN's step from its k-point to the true top, and the gap of 3.0 eV is DD-RSH-CAM's by our DFT code. DD-RSH-CAM's share of exact exchange falls from 100% at short range to 15% at long range, which is the inverse of the crystal's electronic permittivity, and is half way between at 0.4 Å.", "As the Fermi level rises through the gap, the defect's charge goes from +1 to 0. (+1/0) lies 0.15 eV above the valence-band top and 2.81 eV below the conduction-band bottom. No negative state was found to be stable in the gap (though the crossing (0/−2) lies only 0.42 eV inside the conduction band).", "Counting from the valence-band top, the study from r²SCAN's energies, in HSE06's gap of 2.7 eV, has (+1/0) at 0.19 eV. That puts (+1/0) 2.48 eV below HSE06's conduction-band bottom. That study's energy at a charge of +1 isn't plain r²SCAN's, whose self-interaction tends to spread a carrier. The trapped hole's energy is taken from its orbital, as calculated in the same structure without that carrier.", "At a charge of 0, it has 3 S at 2.22 to 2.37 Å and 1 P at 2.37 Å, where Al had 3 S at 2.18 to 2.32 Å and 1 P at 2.39 Å. At a charge of +1, with one unpaired electron and 87% of the atoms' spin on two S, it has 3 S at 2.28 to 2.33 Å and 1 P at 2.34 Å, where Al had 3 S at 2.18 to 2.32 Å and 1 P at 2.39 Å."], "on_the_method": {"known_error": "This sort of defect wasn't checked systematically, but donors' levels deeper than 0.1 eV were 0.4 eV from measured ones on average, and anion vacancies' 0.2 eV."}}, "run_times": {"this_property": ["Our DFT code, r²SCAN DFPT permittivity and Born charges with their ground state (11 atoms, 64 k-points, further k-points of its own for the field's response): 27 s on 16 vCPUs (Intel Xeon).", "Our DFT code, RPA@r²SCAN dielectric matrix at one q-point with its ground state (11 atoms, 4 k-points, 973 empty bands, 150 eV screening cutoff): 53 s on 16 vCPUs (Intel Xeon).", "Our DFT code, DD-RSH-CAM single point (11 atoms, 36 k-points): 55 s on 16 vCPUs (Intel Xeon).", "Our DFT code, DD-RSH-CAM's screened stand-in single point with band energies (11 atoms, 36 k-points, bands at 4 k-points): 79 s on 16 vCPUs (Intel Xeon).", "Our DFT code, r²SCAN single point (11 atoms, 40 k-points): 10 s on 4 vCPUs (Intel Xeon).", "Our DFT code, HSE06 single point with band energies (11 atoms, 36 k-points, bands at 4 k-points): 73 s on 16 vCPUs (Intel Xeon).", "Our DFT code, r²SCAN single point with band energies (11 atoms, 96 k-points, bands at 4 k-points): 18 s on 4 vCPUs (Intel Xeon).", "Our DFT code, r²SCAN DFPT Γ-point phonons, permittivity and Born charges with their ground state (11 atoms, 64 k-points, further k-points of its own for the field's response): 59 s on 16 vCPUs (Intel Xeon).", "pydefect, finite-size charge corrections, 23 runs: 2 to 7 s each on 4 vCPUs (AMD EPYC), summing to 75 s.", "Its runs, timed or not, include those on the perfect crystal, and the semilocal search for the defect's structures."]}}